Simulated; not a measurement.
{"formula": "Bi4O3(BO3)2", "space_group": "P2_1/c", "property": "lattice thermal conductivity", "of": {"temperature_K": 300}, "method": {"name": "the phonons' Boltzmann equation with three-phonon, four-phonon and isotope scattering, and wave-like tunnelling between branches, on forces from r²SCAN", "program": "The DFT code, phono3py 4.13 and FourPhonon 1.3, with our own scripts for the force constants", "known_error": "In our test of r²SCAN near 300 K on 7 crystals with such strongly damped phonons, it was typically a factor of 1.4 from the measured value, and mostly too low."}, "notes": ["The conductivity is a mean over directions, for the perfect lattice as it is at 0 K, whether or not that survives to this temperature.", "The force constants were fitted to the forces in 70 randomly displaced supercells, with Born charges found by perturbation theory with r²SCAN.", "The strongest bonds set the cubic forces' share, which says little of a loosely held atom.", "The carriers' medians are weighted by the heat that each mode carries, and that of the free path needn't be the product of the other two. These medians follow whichever modes still carry the heat, so more scattering can raise them.", "Branches are counted from the lowest at each wavevector.", "The phonons' mesh has 63 wavevectors, and a listed mode's share of the heat is that of all its equivalent wavevectors together. The modes nearest Γ also stand for the longer waves that the mesh misses, so their shares, and those of the lowest frequencies, depend on the mesh. The four-phonon rates are sampled at random, so the lifetime and share of a mode that is scattered mostly that way can be far off.", "Tunnelling between branches is in the conductivity, and is left out of the shares of the heat and of the medians.", "An element's sites are numbered in the order in which the structure lists them.", "Wavevectors q are in the reciprocal axes of the conventional cell.", "The vibrations are calculated without spin–orbit coupling, which can shift them with such heavy atoms.", "The remaining notes are on the crystal's structure and ground state.", "With spin–orbit coupling a gap in r²SCAN is usually too narrow, so it needn't be nearer the real one than the gap without."], "caution": "Some of these results are doubtful; see the notes after them.", "structure": {"cell": {"a": 11.14, "b": 6.635, "c": 11.083, "beta": 90.89}, "sites": [["Bi", "4e", 0.0036, 0.0769, 0.1585], ["Bi", "4e", 0.1565, 0.5639, 0.0199], ["Bi", "4e", 0.3053, 0.0489, 0.9908], ["Bi", "4e", 0.492, 0.0167, 0.3467], ["B", "4e", 0.2518, 0.2346, 0.7661], ["B", "4e", 0.2754, 0.7423, 0.2453], ["O", "4e", -0.0003, 0.6036, 0.8946], ["O", "4e", 0.1165, 0.5996, 0.5041], ["O", "4e", 0.1595, 0.678, 0.2206], ["O", "4e", 0.1783, 0.2299, 0.8665], ["O", "4e", 0.2123, 0.1847, 0.1586], ["O", "4e", 0.3127, 0.7119, 0.8604], ["O", "4e", 0.3524, 0.7449, 0.6481], ["O", "4e", 0.3645, 0.1568, 0.7828], ["O", "4e", 0.421, 0.1547, 0.5135]], "relaxed_in": "r²SCAN", "starting_structure": "a measured one from the Crystallography Open Database"}, "values": {"conductivity_W_per_m_K": 0.97, "conductivity_by_axis_W_per_m_K": {"a": 0.96, "b": 1.0, "c": 0.93}, "principal_conductivities_W_per_m_K": [0.89, 1.0, 1.0], "isotopically_pure_conductivity_W_per_m_K": 0.98, "conductivity_in_100_nm_grains_W_per_m_K": 0.91, "conductivity_by_axis_within_one_100_nm_grain_W_per_m_K": {"a": 0.91, "b": 0.96, "c": 0.87}, "frequency_below_which_heat_is_carried_in_100_nm_grains_cm-1": {"50%": 31, "90%": 270}, "percent_of_heat_by_the_lowest_three_branches_in_100_nm_grains": 58, "lattice_thermal_diffusivity_mm2_per_s": 0.43, "isochoric_heat_capacity_MJ_per_m3_K": 2.24, "heat_carriers": {"median_free_path_nm": 10, "median_speed_km_per_s": 1.8, "median_lifetime_ps": 5.9, "percent_of_heat_capacity_that_carries_half_the_heat": 0.43}, "frequency_below_which_heat_is_carried_cm-1": {"50%": 28, "90%": 244}, "percent_of_heat_by_frequency_cm-1": {"0 to 50": 72, "50 to 100": 10, "100 to 150": 3, "150 to 200": 3, "200 to 250": 2, "250 to 300": 2, "300 to 350": 2, "350 to 400": 2, "over 400": 4}, "percent_of_heat_by_branch": {"1": 31, "2": 26, "3": 7, "4": 2, "5": 5, "6": 1, "7 to 180": 29}, "modes_that_carry_the_most_heat": [{"branch": 1, "at": "q = (0, 0, 1/3)", "equivalent_wavevectors": 2, "frequency_cm-1": 19, "speed_km_per_s": 1.9, "lifetime_ps": 22, "percent_of_heat": 6.6}, {"branch": 1, "at": "q = (0, 1/7, 0)", "equivalent_wavevectors": 2, "frequency_cm-1": 16, "speed_km_per_s": 2.2, "lifetime_ps": 22, "percent_of_heat": 5.1}, {"branch": 1, "at": "q = (1/3, 0, 0)", "equivalent_wavevectors": 2, "frequency_cm-1": 19, "speed_km_per_s": 1.8, "lifetime_ps": 18, "percent_of_heat": 5.0}, {"branch": 2, "at": "q = (0, 1/7, 0)", "equivalent_wavevectors": 2, "frequency_cm-1": 17, "speed_km_per_s": 2.2, "lifetime_ps": 20, "percent_of_heat": 4.8}, {"branch": 2, "at": "q = (1/3, 1/7, 0)", "equivalent_wavevectors": 4, "frequency_cm-1": 26, "speed_km_per_s": 1.9, "lifetime_ps": 9.5, "percent_of_heat": 4.6}, {"branch": 2, "at": "q = (0, 1/7, 1/3)", "equivalent_wavevectors": 4, "frequency_cm-1": 25, "speed_km_per_s": 1.8, "lifetime_ps": 10, "percent_of_heat": 4.5}, {"branch": 3, "at": "q = (0, 1/7, 0)", "equivalent_wavevectors": 2, "frequency_cm-1": 24, "speed_km_per_s": 3.2, "lifetime_ps": 7.5, "percent_of_heat": 3.8}, {"branch": 1, "at": "q = (0, 1/7, 1/3)", "equivalent_wavevectors": 4, "frequency_cm-1": 23, "speed_km_per_s": 1.8, "lifetime_ps": 8.7, "percent_of_heat": 3.7}], "heat_capacity_weighted_anharmonic_linewidth_percent_of_frequency": 6.5, "cubic_forces_at_classical_thermal_displacements_percent_of_harmonic": 14, "four_phonon_percent_of_heat_carrying_phonons_scattering": 23, "tunnelling_percent_of_conductivity": 58}, "ground_state": {"method": "r²SCAN", "program": "dft", "energy_above_hull_meV_per_atom": 0, "magnetic_order": "none"}, "notes_on_the_results": {"notes": ["The direction of the lowest principal value lies 37° from the normal to a and b.", "The conductivity would be 15% higher without four-phonon scattering, and unchanged in the relaxation-time approximation.", "Our own correction for the longest sound waves, which phono3py's mesh samples poorly, gives 9% of the conductivity.", "The grains' walls are taken to scatter every phonon. The conductivity in grains includes 0.57 W/(m K) of tunnelling, which was calculated again with the walls' scattering added to the modes' widths. The values by axis within one grain include tunnelling.", "Tunnelling isn't calculated again for the mean values without four-phonon scattering and with one isotope of each element, but is held at 0.57 W/(m K).", "By the fitted force constants, the lowest optical mode at Γ is 40 cm⁻¹, with 92% of its kinetic energy on Bi (36% on Bi2 and 31% on Bi1); and the lowest mode of the waves that double the cell, at q = (1/2, 0, 0), is 25 cm⁻¹, moving the atoms mostly along c, with 87% of its kinetic energy on Bi (37% on Bi1 and 31% on Bi2) and 12% on O. Under 40 cm⁻¹ the fit can be off by tens of cm⁻¹, and can hide a weak instability. A mode can be low because its atoms are heavy, so these shares needn't show which atom is held most loosely.", "At 300 K its phonons are strongly damped. Heat then also shifts their frequencies, which is left out, and can change the value by a third or more.", "A separate calculation of its harmonic spectrum, by frozen waves, found no imaginary mode at its own wavevectors.", "The remaining notes are on the crystal's structure and ground state.", "The ground state's band edges weren't searched for again with spin–orbit coupling, so its gap with that may be too wide.", "Without spin–orbit coupling, a wide gap in r²SCAN of an oxide of Bi is typically within about 10% of the measured edge of absorption."]}, "run_times": {"this_property": ["Drawing of randomly displaced supercells: 10 s on 4 vCPUs (Intel Xeon).", "r²SCAN single point, 74 runs: from 13 s (180 atoms, 1 k-point) to 2.3 min (300 atoms, 4 k-points) on 16 vCPUs, summing to 55 min.", "r²SCAN DFPT permittivity and Born charges with their ground state (60 atoms, 12 k-points, further k-points of its own for the field's response): 6 s on one H100 GPU.", "phono3py and FourPhonon, phonon Boltzmann transport with three-phonon scattering and randomly sampled four-phonon processes, after a fit of force constants to given forces (60 atoms, 63 three-phonon q-points): 25 min on 32 vCPUs (AMD EPYC).", "Together these used 28 vCPU-hours and 6 s of an H100."]}}